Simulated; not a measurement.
{"formula": "Cs3Y2ThS6", "space_group": "C2/m", "property": "optical response and colour of a metal", "method": {"name": "r²SCAN+rVV10", "program": "dft", "known_error": "In our tests on 21 metals, its reflectance near 633 nm missed the measured one by 4 percentage points in the median, but by 19 to 28 in copper, TiN and AuAl₂, and in an earlier test by 38 in VN."}, "notes": ["The spectrum is that of independent particles, without local fields or spin–orbit coupling. The free electrons' damping isn't calculated, but taken as 0.1 eV. The transitions between bands are smeared by 0.1 eV, and their lifetimes, which would smooth peaks and dips, are left out.", "A reflectance is a flat surface's at normal incidence, and the colour is that of its mirror reflection in daylight. They and ε are means over polarisations. The film is free-standing and has that mean ε, and the sunlight is AM1.5G. The sphere is far smaller than the wavelength, and a value for a range is a mean over photon energy.", "The lowest plasmon is taken as the first energy at which ε₁ rises through zero with an ε₂ under 2, or under 5 if that zero is sharp. The strongest peak of energy loss can lie far higher."], "values": {"unscreened_plasma_energy_of_free_electrons_eV": 2.24, "least_unscreened_plasma_energy_over_polarisations_eV": 1.95, "polarisation_of_plasmon_and_onset": "in the direction in which the crystal conducts best", "lowest_plasmon_eV": 1.0, "interband_onset_eV": null, "width_of_clear_window_above_plasmon_eV": 0.24, "reflectance_percent": {"450 nm": 15, "550 nm": 12, "633 nm": 10, "650 nm": 9}, "permittivity_at_633_nm": {"ε1": 3.6, "ε2": 0.5}, "interband_ε2": {"0.5 eV": 0.31, "0.75 eV": 0.26, "1 eV": 0.63, "1.25 eV": 0.91, "1.5 eV": 1.2, "2 eV": 0.41, "3 eV": 0.14, "5 eV": 3.9}, "colour_CIELAB": {"L*": 41, "a*": -1, "b*": -8, "C*": 8}, "sunlight_absorbed_by_an_opaque_piece_percent": 82, "daylight_through_a_10_nm_film_percent": 93, "width_of_hyperbolic_range_eV": 0.0, "absorption_of_a_small_sphere_in_water_um2_per_um3": {"400 to 700 nm": 1.2, "700 to 1350 nm": 5.3}, "mean_interband_ε2_from_800_to_2500_nm": 0.65}, "structure": {"cell": {"a": 7.078, "b": 12.259, "c": 8.386, "beta": 106.34}, "sites": [["Cs", "2a", 0, 0, 0], ["Cs", "4g", 0, 0.3333, 0], ["Y", "4h", 0, 0.1666, 0.5], ["Th", "2d", 0, 0.5, 0.5], ["S", "4i", 0.225, 0, 0.6856], ["S", "8j", 0.2302, 0.3315, 0.6855]], "relaxed_in": "r²SCAN+rVV10", "starting_structure": "a calculated one from the Alexandria database"}, "ground_state": {"method": "r²SCAN+rVV10", "program": "dft", "energy_above_hull_meV_per_atom": 17, "magnetic_order": "none"}, "notes_on_the_results": {"notes": ["The free electrons' plasma energy is 2.24 eV (2.4 at 5° from a, 2.3 along b and 1.9 nearly perpendicular to the ab plane). The plasmon is given for light polarised in the direction in which the crystal conducts best. With the transitions between bands, the lowest plasmon lies at 1.00 eV, where that polarisation's ε₁ rises through zero and ε₂, with the free electrons' part, is 0.93.", "Up to 8 eV, the mean ε₂ of the transitions between bands has local peaks of 1.2 at 1.4 eV, 5.0 at 4.7 eV and 7.8 at 7.4 eV. For light polarised in the direction in which the crystal conducts best, the ε₂ of the transitions between bands is already over 1 at 0.3 eV, the lowest energy that is looked at, so no onset is given. But it falls under 1 higher up. Counting only energies below 5 eV, it stays there longest from 1.67 eV, and that stretch ends at 3.50 eV. It stays under 1 from the plasmon up to 1.24 eV, which is a clear window of 0.24 eV.", "At 633 nm, depending on the polarisation, the reflectance runs from 9 to 12%, a contrast of 3 points.", "Between 0.5 and 5 eV, a small sphere of it in water absorbs with its most prominent peak at 0.81 eV, where its cross-section for each volume is 52 μm² per μm³ and ε is −3.4 + 1.2i for the polarisation that absorbs most. The sphere's plasmon needs ε₁ near −3.5 and a small ε₂.", "From 7.52 eV to 7.87 eV, ε₁ is negative for one polarisation and positive for another, and that is the widest of several such stretches. But to count as hyperbolic it has to be larger in size than ε₂ in both, and no such range is 0.05 eV wide. Within that stretch it comes nearest at 7.69 eV, where ε is −0.98 + 6.5i along a and 1.2 + 8.2i perpendicular to the ab plane.", "The remaining notes are on the crystal's structure and ground state.", "The ground state's Fermi level lies about 0.5 eV above a gap of about 2.7 eV, with 1 electron between them for every 12 atoms."]}, "run_times": {"this_property": ["r²SCAN+rVV10 single point with independent-particle optics (12 atoms, 180 k-points, 168 bands, k·p interpolation between the k-points): 64 s on 16 vCPUs (Intel Xeon)."]}}